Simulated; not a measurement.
{"subject": "Diffusion of one Pt adatom on fcc Co(111)", "series": ["Adatoms on fcc Co(111), in which the adatom changes", "Pt adatoms on metals' close-packed faces, in which the substrate's metal changes"], "substrate": "The cell has Co₆₄ and one adatom, in 10.06 × 10.06 Å at 60°, and is 21.9 Å high. It was cut from the fcc crystal (a = 3.557 Å in RPBE), with close-packed rows along x, and its lowest 32 atoms are held. In RPBE the slab's moments of over 0.3 μB are all parallel. The clean slab was relaxed in each semilocal method, also from one random shake, which found nothing lower by over 0.02 eV. No other reconstruction was tried, whatever the real face does.", "method": {"RPBE": "Plane-wave PAW in the DFT code, with a cutoff of 420 eV (the middle of a smooth one), 3 × 3 k-points centred on Γ, Gaussian smearing of 0.15 eV extrapolated to zero, and a dipole correction. Spin is collinear, with a free moment. Each site and saddle is converged to 0.03 eV/Å on DFT's own forces, and each saddle's DFT curvature along its path is negative or nearly zero, unless a doubt says otherwise. Forces had an SCF tolerance of 1e-6 eV an atom, which is looser than the default. Each energy had the default, and the program's search for lower electronic states. In a magnetic slab that search keeps the order of the slab's moments.", "r²SCAN+rVV10": "Converged in the same way at its own lattice constant (-1.5%), with a cutoff of 570 eV. Its points began at RPBE's, and it had no search of its own for other sites or paths.", "search": "The learned potential PET-OMat-S v1.0.0, corrected to this case's 42 RPBE points, proposed the structures. From 6 unlike places it found 2 sites and traced 2 paths between sites, and 4 exchanges with one surface atom, of which DFT followed the lowest if it came within about 0.6 eV of the hops. Every energy here is DFT's, but which sites a saddle joins, and the stability of each point in other directions, rest on that corrected potential. An exchange that DFT didn't follow can still end far below the adatom's lowest site.", "left_out": "The energies have no zero-point or thermal part, and no spin–orbit coupling. The cell is neutral, and the surface has no defects but those named."}, "known_errors": ["Against 87 measured barriers on flat faces, mostly of metals, r²SCAN+rVV10's median error is 26% (0.08 eV), more often too high than too low, which misses our mark of 20%. Between cases that share an adatom or a substrate and differ by over 0.1 eV, it has the right order in 169 of 186 pairs, with a mean error of 47% of the mean difference. The measurements have errors too, and those of different laboratories sometimes differ severalfold. On the 67 that all three have, the median errors are 25% in r²SCAN+rVV10, 26% in PBEsol and 19% in RPBE.", "Against 26 measured adsorption energies of metal atoms, nearly all on metals, r²SCAN+rVV10's median error is 26% (0.53 eV; always guessing the measured median gives 15%), and it binds too strongly in 21. That misses our mark of 10%.", "A harder search from other starts, begun on another potential, was made for 24 random cases of this sort. It changed none of 31 barriers by over 0.03 eV, and 2 more had a value in only one of the searches. Rearranged structures are only met by chance, and it met one over 0.1 eV below the usual search's lowest in 1 of those cases. In one its lowest site was 1.6 eV (20%) higher.", "In 15 random cases on flat metals, two more layers with a finer k-mesh and more vacuum changed barriers by a mean of 0.01 eV (2% of their mean size) and at most 0.03 eV, and adsorption energies by a mean of 0.04 eV (1% or less of their mean size) and at most 0.14 eV. In 1 case the larger cell gave no barrier. In one more the two cells' lowest sites were unlike structures, 2.8 eV apart.", "In 11 random cases on flat metals, a wider cell changed barriers by a mean of 0.01 eV (3% of their mean size) and at most 0.07 eV, and adsorption energies by a mean of 0.04 eV (1% of their mean size) and at most 0.11 eV. In one more the two cells' lowest sites were unlike structures, 1.1 eV apart."], "meanings": "An adsorption energy is from the clean slab and the free atom, and is negative where the atom binds. A barrier for hopping is the highest saddle on the lowest route that was found from the adatom's lowest site to a copy of it, less that site's energy. A structure counts as rearranged, and not as a site, if an atom of the slab has left its place, or if the adatom lies over 2 Å below where it would touch the slab from above (by covalent radii).", "energies_eV": {"barrier for hopping, in the easiest direction": {"RPBE": 0.138, "r²SCAN+rVV10": 0.067}, "adsorption energy": {"RPBE": -4.459, "r²SCAN+rVV10": -5.477}}, "rates_per_second": {"about": "At 25, 100, 250 and 400 °C, for crossing one copy of that saddle from the site that its barrier counts from, by transition-state theory with no tunnelling or recrossing. Every method takes RPBE's prefactors, which treat the adatom alone, on a held slab, as a quantum harmonic oscillator. The prefactors haven't been checked against measurements, and an error of 0.1 eV in a barrier changes a rate 49-fold at 25 °C and 5.6-fold at 400 °C.", "hopping, in the easiest direction": {"prefactor": "1.7e12, 1.7e12, 1.7e12, 1.7e12 (from vibrations of 1.9, 1.9 and 4.1 THz at the site, and 2.2 and 4.1 THz across the saddle)", "RPBE": "7.8e9, 2.3e10, 7.8e10, 1.5e11", "r²SCAN+rVV10": "1.2e11, 2.1e11, 3.8e11, 5.3e11"}}, "routes_in_RPBE": {"barrier for hopping, in the easiest direction": "Routes of this height span the whole plane. On the corrected potential one of them has 2 moves, of 1.4 and 1.4 Å, and advances by (-2.5, 0.0) Å."}, "sites_and_saddles_in_RPBE": {"lowest site": {"place": "an hcp hollow (above an atom of the second layer)", "nearest_neighbours_A": "3 Co at 2.43", "height_over_the_clean_slab's_outermost_atom_A": 1.93, "most_displaced_atom_of_the_slab": "Co, by 0.09 Å", "adatom's_Bader_charge_e": -0.49, "adatom's_Hirshfeld_moment_muB_along_the_top_layer's": 0.62, "change_in_the_work_function_eV": -0.22, "atoms_around_the_adatom_A": "Pt 0.00 0.00 0.00; Co 0.00 -1.53 -1.88; Co -1.33 0.77 -1.88; Co 1.33 0.77 -1.88; Co -2.52 -1.46 -1.91; Co 2.52 -1.46 -1.91; Co 0.00 2.91 -1.91; Co 0.00 0.00 -3.88"}, "saddle of the hop": {"energy_over_the_lowest_site_eV": 0.138, "place": "0.3 Å from a bridge", "nearest_neighbours_A": "2 Co at 2.40, 1 Co at 2.61", "height_over_the_clean_slab's_outermost_atom_A": 1.95, "most_displaced_atom_of_the_slab": "Co, by 0.13 Å", "adatom's_Bader_charge_e": -0.5, "adatom's_Hirshfeld_moment_muB_along_the_top_layer's": 0.59, "change_in_the_work_function_eV": -0.22, "adatom's_rough_share_of_the_motion_along_the_path": 0.8, "atoms_around_the_adatom_A": "Pt 0.00 0.00 0.00; Co 0.45 1.31 -1.95; Co -0.91 -1.05 -1.95; Co 1.63 -0.94 -1.81; Co -2.09 1.20 -1.87; Co 2.94 1.23 -1.95; Co 0.41 -3.16 -1.95; Co -0.86 3.42 -1.95; Co -3.39 -0.97 -1.95; Co -0.86 0.49 -3.91"}, "other site 1": {"energy_over_the_lowest_site_eV": 0.114, "place": "an fcc hollow (above no atom of the second layer)", "nearest_neighbours_A": "3 Co at 2.44", "height_over_the_clean_slab's_outermost_atom_A": 1.98, "most_displaced_atom_of_the_slab": "Co, by 0.08 Å", "adatom's_Bader_charge_e": -0.49, "adatom's_Hirshfeld_moment_muB_along_the_top_layer's": 0.6, "change_in_the_work_function_eV": -0.23, "atoms_around_the_adatom_A": "Pt 0.00 0.00 0.00; Co 0.00 1.51 -1.92; Co -1.31 -0.76 -1.92; Co 1.31 -0.75 -1.92; Co -2.52 1.46 -1.96; Co 0.00 -2.92 -1.96; Co 2.53 1.46 -1.96; Co -1.25 0.72 -3.93; Co 0.00 -1.45 -3.93; Co 1.26 0.73 -3.93"}}, "clean_surface": {"work_function_eV": {"RPBE": 4.82, "r²SCAN+rVV10": 5.2}, "top_layer's_d_band_centre_from_the_Fermi_level_eV": {"RPBE": {"Co": -1.34}}, "largest_Hirshfeld_moment_of_an_atom_muB": {"RPBE": 1.76, "r²SCAN+rVV10": 1.86}}, "free_atom": {"moment_muB": {"RPBE": 2.0, "r²SCAN+rVV10": 2.0}}, "run_times": ["r²SCAN+rVV10 relaxation of a bulk metal in the DFT code (1 atoms): 13 s on 8 vCPUs (AMD EPYC).", "r²SCAN+rVV10 relaxation of a clean slab (64 atoms): 470 s on 16 vCPUs (AMD EPYC).", "RPBE relaxation of a bulk metal in the DFT code (1 atoms): 6 s on 8 vCPUs (AMD EPYC).", "RPBE relaxation of a clean slab, 2 runs (64 atoms): 52 to 285 s each on 16 vCPUs (Intel Xeon).", "search for sites and paths on the learned potential PET-OMat-S v1.0.0 (65 atoms): 84 s on 8 vCPUs (Intel Xeon).", "RPBE single points that steer the search in the DFT code, 4 runs (65 atoms): 10 to 14 s each on one H100.", "search for sites and paths on the learned potential PET-OMat-S v1.0.0, corrected to the DFT points so far, 4 runs (65 atoms): 71 to 192 s each on 8 vCPUs (AMD EPYC, Intel Xeon).", "RPBE points that settle a minimum, and its search for lower states, in the DFT code, 2 runs (65 atoms): 43 to 79 s each on one H100.", "RPBE points that settle a saddle, and its search for lower states, in the DFT code, 2 runs (65 atoms): 68 to 71 s each on one H100.", "RPBE single point of a clean slab, with the search for lower states, in the DFT code (64 atoms): 154 s on 16 vCPUs (AMD EPYC).", "RPBE states of a free atom in the DFT code (1 atoms): 24 s on 8 vCPUs (AMD EPYC).", "RPBE single points for the adatom's vibrations in the DFT code, 2 runs (65 atoms): 24 to 36 s each on one H100.", "r²SCAN+rVV10 single point of a clean slab, with the search for lower states, in the DFT code (64 atoms): 577 s on 16 vCPUs (AMD EPYC).", "r²SCAN+rVV10 states of a free atom in the DFT code (1 atoms): 323 s on 8 vCPUs (AMD EPYC).", "r²SCAN+rVV10 points that settle a minimum, and its search for lower states, in the DFT code, 2 runs (65 atoms): 47 to 50 s each on one H100.", "r²SCAN+rVV10 points that settle a saddle, and its search for lower states, in the DFT code (65 atoms): 151 s on one H100."]}